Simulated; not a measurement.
{"step": "H2* + Cl* → HCl* + H*", "face": "NiAl(110)", "about": "Part of a network of reactions for the thermal atomic layer deposition of NiAl on itself. The slab was cut from the crystal at rev-vdW-DF2's lattice (a = 2.881 Å), and is 6.2 Å thick, with its lowest 50% of atoms held and Al and Ni outermost. In rev-vdW-DF2 it had the lowest surface energy of 8 endings of 5 low-index faces that aren't polar, each in its smallest cell, at chemical potentials midway between those of the film's equilibria with its two neighbouring solids. In rev-vdW-DF2's tests of this slab with Cl, CO and an adatom, a finer k-mesh than the energies' moved an energy of adsorption by up to 0.02 eV (1.2%), a wider cell (where the site was the same) by 0.01 eV (1.1%), and more held layers by 0.04 eV (2.9%), where the percentages are of those energies' mean size.", "method": "Plane-wave PAW DFT in our DFT code. rev-vdW-DF2 made the structures and vibrations, from starts that learned potentials proposed, and r²SCAN+rVV10, optB88-vdW and RPBE are single points on those structures. optB88-vdW is close kin to rev-vdW-DF2, so their agreement shows little, and RPBE has no dispersion, so it binds large fragments too weakly. A star marks what is adsorbed. Each fragment is alone in its cell on a clean face, where a film that grows is crowded and rough. Energies are electronic, with no zero-point energy unless they say so. The slab is Al32Ni32, with its lowest 32 atoms held, in a cell of 0.94 nm² by 25 Å, with a dipole correction. Its k-mesh is 2×2 shifted for structures and 3×3 for energies, which are extrapolated from a Gaussian smearing of 0.2 eV. Each energy had a search for lower electronic states. rev-vdW-DF2's also tested for a magnet, and the other methods have spin only where it found one. Wavenumbers are with the slab held still, so by the reduced mass the stretch of a bond to one of its atoms is too low, by up to about half where that atom is much the lighter. Reactants and products are each at their lowest found, and apart, from runs that aren't among those timed here. For a metal complex that any cycle doses, a whole silane, H2, O2, O3 and N2O, that is only among the forms in which it lands from the gas. Atoms count as bonded within 1.22 times the sum of their covalent radii plus 0.1 Å, and hollows of different stacking aren't told apart.", "search": "The learned potential PET-MAD began 18 scans and 40 guesses with the bonds half made, and refined the lowest, which it also tried at 24 other places. Another learned potential climbed from 32 copies of the lowest tops. DFT tried 2 of the lowest paths, and a lower one may exist. Moves between sites and conformers are taken to be faster than the step. One calculator jumped between all these structures, which is the likely cause of any warning on its trajectory's energy.", "known_errors": ["Against 15 barriers of small molecules on Ru, Rh, Ir and NiAl, derived from measurements (three are those of functionals that match molecular beams, one of them RPBE), the mean absolute error was 0.41 eV (46% of the mean size) in rev-vdW-DF2, 0.50 (55%) in r²SCAN+rVV10, 0.35 (39%) in optB88-vdW and 0.16 (18%) in RPBE. On average rev-vdW-DF2 put the 7 from the gas 0.56 eV (77%) too low, the 5 splittings on the surface 0.29 eV (31%) too low and the 3 recombinations 0.28 eV (22%) too high. In rev-vdW-DF2, 29 differences between them of over 0.2 eV (0.87 on average) were 58% off, and 86% had the right sign. So rev-vdW-DF2 missed our pass mark (0.2 eV and 25%, with differences under 50% off and 85% right in sign). RPBE met it. Trends between faces are barely tested. No measured case had a halogen, a precursor or a large ligand, or was on Mo or a silicide.", "A random 162 steps were searched again on PET-MAD alone, about three times as hard and from another seed. In rev-vdW-DF2 its top was over 0.1 eV lower (about 14% of a typical barrier) in 24, and that much higher in 11. Only 10 of the lower ones were converged saddles that lead to the products, and those were at most 0.5 eV lower.", "As a test of the program alone, VASP made r²SCAN+rVV10 single points on the same structures for 1099 steps of smaller fragments without spin. Its barriers differed from our DFT code's by a mean 0.004 eV (0.6% of their mean size), and by at most 0.03."], "outcome": "The top is a saddle that was converged on DFT's forces, with a negative curvature along its mode. DFT relaxations from its two sides gave the structures before and after it. Those could stop at 0.05 eV/Å, so either may be a shelf and no true minimum. It's the highest point of a path of several stages, not all of which DFT followed.", "top_above_the_reactants_eV": {"rev-vdW-DF2": 0.84, "r²SCAN+rVV10": 0.85, "optB88-vdW": 0.93, "RPBE": 0.82, "range": "0.11 eV, 13% of their mean size (0.09 eV without RPBE)"}, "reaction_energy_eV": {"rev-vdW-DF2": 0.55, "r²SCAN+rVV10": 0.53, "optB88-vdW": 0.62, "RPBE": 0.39, "range": "0.23 eV, 44% of their mean size (0.09 eV without RPBE)", "signs": "agree"}, "rates": {"about": "By transition-state theory, at kT/h over the highest in free energy of the top and the two sides, with no tunnelling, diffusion or count of equivalent paths. Where two fragments meet, a constant is per site, and is to be multiplied by both coverages. The adsorbate's atoms vibrate harmonically on a rigid slab, with imaginary modes and those under 50 cm⁻¹ raised to that, which understates the entropy of what is loosely bound.", "°C": [200, 300, 400], "forward": {"rev-vdW-DF2_zero_point_change_to_the_top_eV": -0.04, "rev-vdW-DF2_prefactor_over_the_top_at_300_°C_per_s": "5.6e+10", "log10_rate_constant_per_s": {"rev-vdW-DF2": [2.3, 3.7, 4.6], "r²SCAN+rVV10": [2.2, 3.6, 4.5], "optB88-vdW": [1.4, 2.9, 4.0], "RPBE": [2.5, 3.9, 4.8], "range": [1.1, 1.0, 0.8], "range_without_RPBE": [0.9, 0.8, 0.6]}}, "backward": {"rev-vdW-DF2_zero_point_change_to_the_top_eV": -0.05, "rev-vdW-DF2_prefactor_over_the_top_at_300_°C_per_s": "1.5e+12", "log10_rate_constant_per_s": {"rev-vdW-DF2": [9.6, 10.0, 10.4], "r²SCAN+rVV10": [9.3, 9.8, 10.2], "optB88-vdW": [9.5, 10.0, 10.3], "RPBE": [8.2, 8.9, 9.4], "range": [1.4, 1.1, 1.0], "range_without_RPBE": [0.3, 0.2, 0.2]}}}, "in_rev-vdW-DF2": {"apart": {"H2*": "no bond to the slab", "Cl*": "Cl to 1 Al and 2 Ni", "HCl*": "no bond to the slab", "H*": "H to 1 Al and 2 Ni"}, "along_the_path": {"before": {"eV_against_the_top_on_the_structures_mesh": -0.81, "parting_H1–H2_Å": 0.86, "forming_H1–Cl3_Å": 2.84, "bonded": "H to 1 Ni (×2); Cl to 1 Al and 1 Ni"}, "top": {"eV_against_the_top_on_the_structures_mesh": 0.0, "parting_H1–H2_Å": 1.41, "forming_H1–Cl3_Å": 1.43, "bonded": "H to 1 Ni; Cl to 1 Al"}, "after": {"eV_against_the_top_on_the_structures_mesh": -0.06, "parting_H1–H2_Å": 1.97, "forming_H1–Cl3_Å": 1.32, "bonded": "H to 1 Al and 1 Ni"}}, "at_the_top": {"bonds_to_the_slab_Å": {"H2–Ni(s)": [1.55], "Cl3–Al(s)": [2.66]}, "own_bonds_Å": {"H1–Cl3": 1.43}, "bader_charge_e": -0.5, "bader_charges_e": {"H1": 0.3, "H2": -0.31, "Cl3": -0.48}, "work_function_eV": {"clean": 4.89, "with_it": 4.92}, "d_band_centre_of_the_bonded_atoms_when_clean_eV": -1.53, "largest_move_of_a_slab_atom_Å": 0.09, "wavenumbers_cm-1": "280i 48 81 141 284 523 608 1265 1672", "structure_Å": "H1 0.00 0.00 1.87; H2 -0.73 1.05 1.28; Cl3 0.48 -1.09 2.66; Ni(s) -0.12 0.75 -0.11; Al(s) 0.75 -1.66 0.08"}}, "run_times": ["a search for a fragment's poses with the learned potential PET-MAD (66 atoms): 73 s on 16 vCPUs (AMD EPYC).", "a search for a step's saddles with the learned potential PET-MAD (67 atoms): 1,307 s on 16 vCPUs (AMD EPYC).", "rev-vdW-DF2 search for a saddle and its ends in our DFT code, with the learned potential PET-MAD choosing the steps, 2 runs (67 atoms): 306 to 361 s each on 16 vCPUs (AMD EPYC).", "rev-vdW-DF2 relaxation of a slab in our DFT code (64 atoms): 23 s on 16 vCPUs (AMD EPYC).", "rev-vdW-DF2 single point on a slab in our DFT code, with a search for lower electronic states, 3 runs (64 to 67 atoms): 12 to 166 s each on 16 vCPUs (AMD EPYC).", "r²SCAN+rVV10 single point on a slab in our DFT code, with a search for lower electronic states, 2 runs (64 to 67 atoms): 68 to 97 s each on 16 vCPUs (AMD EPYC).", "optB88-vdW single point on a slab in our DFT code, with a search for lower electronic states, 2 runs (64 to 67 atoms): 25 to 32 s each on 16 vCPUs (AMD EPYC).", "RPBE single point on a slab in our DFT code, with a search for lower electronic states, 2 runs (64 to 67 atoms): 17 to 29 s each on 16 vCPUs (AMD EPYC).", "searches for saddles and their ends with a learned potential, and not DFT (67 atoms): 17 s on one shared H100.", "rev-vdW-DF2 force constants of an adsorbate by finite differences in our DFT code (67 atoms): 185 s on 16 vCPUs (AMD EPYC)."]}